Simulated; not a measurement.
{"formula": "CaNb2O6", "space_group": "Pbcn", "property": "the electronic and static permittivities, Born charges and optical vibrations at Γ", "method": {"name": "the dielectric response, starting from the crystal as relaxed in r²SCAN+D3", "program": "our DFT code", "run_in": "r²SCAN+D3", "as_run": ["Our DFT code calculated the response to a field and the vibrations at Γ by perturbation theory in r²SCAN+D3, for the relaxed crystal."], "by_quantity": ["birefringence: r²SCAN+D3, of the electrons alone, at long wavelengths; in size", "refractive index: r²SCAN+D3, of the electrons alone, at long wavelengths"], "in_general": "Perturbation theory gives the electronic permittivity and, except in most magnets, the Born charges. Where it can't take the ground state's functional, another stands in. Harmonic vibrations give the ions' part. Against measurements, r²SCAN's electronic permittivity was typically 5% off (HSE06's 2%), at worst 31% high or 66% low, and the top frequency 3%. Across 120 crystals, r²SCAN's static permittivity was typically 4% off below 20, and 21% above. Our DFT code gives the electrons' response and force constants. A repeat uses VASP. Our own scripts take slopes where runs give only forces or Berry phases, impose symmetry and sum rules, find the modes, and apply Gonze and Lee's formulas."}, "notes": ["Our DFT code calculated the response to a field and the vibrations at Γ by perturbation theory in r²SCAN+D3, for the relaxed crystal."], "values": {"electronic_permittivity": 4.4, "static_permittivity": 18.5, "refractive_index": 2.097, "birefringence": 0.117, "lowest_optical_vibration_at_Γ_in_cm⁻¹": 62, "highest_vibration_at_Γ_without_the_longitudinal_shift_in_cm⁻¹": 912, "highest_vibration_at_Γ_with_the_longitudinal_shift_in_cm⁻¹": 912}, "structure": {"cell": {"a": 14.964, "b": 5.734, "c": 5.205}, "sites": [["Ca", "4c", 0, 0.2253, 0.25], ["Nb", "8d", 0.1648, 0.3126, 0.6977], ["O", "8d", 0.0886, 0.0944, 0.5922], ["O", "8d", 0.0985, 0.4322, 0.986], ["O", "8d", 0.2426, 0.3614, 0.3733]], "relaxed_in": "r²SCAN+D3", "starting_structure": "a measured one from the Crystallography Open Database"}, "notes_on_the_results": {"notes": ["Electronic permittivity ε∞, with the ions held: 4.22 along a, 4.26 along b and 4.72 along c, with a mean of 4.40. Well below the gap and above the vibrations, the mean gives a refractive index of 2.097, and the birefringence is 0.117.", "Born charges in e, as means over directions: Ca +2.90 (principal values +2.47, +2.50 and +3.74), Nb +5.67 (principal values +4.59, +5.79 and +6.63), O1 −2.09 (principal values −3.71, −1.47 and −1.10), O2 −2.53 (principal values −4.12, −2.13 and −1.33), O3 −2.50 (principal values −4.46, −2.20 and −0.85).", "Static permittivity, with the ions free and the cell held: 17.2 along a, 15.7 along b and 22.5 along c, with a mean of 18.5. Of the 14.1 that the ions add to the mean, 2.02 comes from the vibration at 251 cm⁻¹ (kinetic energy 50% O and 42% Nb), 1.43 from that at 135 cm⁻¹ (59% O and 37% Ca) and 1.38 from that at 257 cm⁻¹ (59% O and 35% Ca). The lowest vibration that adds 0.1 or more is at 108 cm⁻¹ (45% O, 36% Nb and 20% Ca), and adds 0.40. The polar vibrations' mean frequency, weighted by what each adds and taken over inverse squares, is 222 cm⁻¹.", "Optical vibrations at Γ, without the longitudinal shift, run from 62 to 912 cm⁻¹, and number 105. The lowest one's kinetic energy is 66% Nb and 33% O, and the highest one's 85% O and 15% Nb. With the field that a long polar wave brings, the polar vibrations reach 910 cm⁻¹ at most, so the highest frequency is still the 912 of one that isn't polar."]}, "run_times": {"this_calculation": ["Our DFT code, r²SCAN+D3 DFPT Γ-point phonons, permittivity and Born charges with their ground state (36 atoms, 24 k-points, 96-point k-mesh for the field's response in a reduced basis): 12 min on 16 vCPUs (AMD EPYC)."]}}